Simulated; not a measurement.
{"formula": "K3ReH8", "space_group": "I-42m", "property": "refractive index and optical absorption", "method": {"name": "r²SCAN by independent particles, moved to HSE06's gap, without excitons, local fields, phonons or spin–orbit coupling", "program": "dft", "known_error": "In our tests on 54 crystals with direct gaps over 1.2 eV, it missed the refractive index measured below the gap by 3% on average, while Abbe numbers were about a quarter too high, and absorption near the edge was often only half the measured."}, "notes": ["If p, d or f levels of Re form a band edge, spin–orbit coupling mixes them, which can brighten a weak or forbidden transition, though not one that parity forbids, and can shrink the spread between polarisations.", "The onsets share the error of HSE06's gap. In our tests on 150 semiconductors to which it gave 1 to 4 eV, HSE06 missed the measured gap by 0.3 eV on average, and was up to about 1 eV too narrow in ionic ones.", "Coordinates of k are in the reciprocal axes of the conventional cell.", "The remaining notes are on the crystal's structure and ground state.", "The gap in r²SCAN is typically 20 to 30% too narrow, by our tests."], "values": {"refractive_index_at_long_wavelengths": 1.78, "electronic_permittivity": 3.17, "refractive_index_at_589_nm": 1.82, "refractive_index_at_589_nm_by_polarisation": {"across c": 1.83, "along c": 1.79}, "birefringence_at_long_wavelengths": 0.032, "birefringence_at_589_nm": 0.042, "abbe_number": 29, "onset_of_direct_absorption_at_1_per_μm_eV": 4.46, "onset_above_band_gap_eV": 0.86, "onset_of_direct_absorption_at_10_per_μm_eV": 4.84, "direct_absorption_at_589_nm_per_μm": 0, "efficiency_of_an_ideal_solar_cell_0.5_μm_thick_by_direct_absorption_percent": 0.1}, "structure": {"cell": {"a": 6.265, "c": 7.991}, "sites": [["K", "2a", 0, 0, 0], ["K", "4d", 0, 0.5, 0.25], ["Re", "2b", 0, 0, 0.5], ["H", "8i", 0.1093, 0.1093, 0.3256], ["H", "8i", 0.19, 0.19, 0.5542]], "relaxed_in": "r²SCAN", "starting_structure": "a calculated one from the Alexandria database"}, "ground_state": {"method": "r²SCAN", "program": "dft", "energy_above_hull_meV_per_atom": 0, "magnetic_order": "none"}, "notes_on_the_results": {"notes": ["Every transition is moved up by 0.79 eV, which makes the least direct gap 3.66 eV, as in HSE06. The band gap in HSE06 is 3.60 eV, and without phonons nothing is absorbed between the two.", "The transition across r²SCAN's least direct gap, at the zone-boundary point k = (0.5, 0.5, 0), is forbidden or nearly so: its Kane energy 2|p|²/m is under 0.01 eV. The first transition at that point whose mean Kane energy is 1 eV or more lies 2.69 eV higher.", "Direct absorption that is under 1 per μm, but can still matter in a thick piece, begins at the least direct gap of 3.66 eV.", "Some polarisation reaches 1 per μm at 4.44 eV, and at 4.89 eV all of them do, a spread of 0.45 eV. By axis, it is first reached at 4.44 eV across c and 4.89 eV along c. In between, the strongest absorption falls back to 1.1 per μm, at 4.58 eV.", "Up to 11 eV, the mean ε₂, smoothed by 0.1 eV, has peaks of 1.6 at 4.9 eV, 0.74 at 5.6 eV, 4.9 at 6.9 eV and 6.0 at 8.1 eV."]}, "run_times": {"this_property": ["HSE06 single point with band energies (12 atoms, 75 k-points, bands at 4 k-points): 13 s on 16 vCPUs (Intel Xeon).", "r²SCAN single point with independent-particle optics (12 atoms, 5×5×5 k-mesh, 65 bands, k·p interpolation between the k-points): 12 s on 4 vCPUs (AMD EPYC).", "r²SCAN single point with independent-particle optics (12 atoms, 5×5×5 k-mesh, 1 k-point for the optics, 24 empty bands): 5 s on 4 vCPUs (AMD EPYC).", "Together these used 4.6 vCPU-minutes."]}}